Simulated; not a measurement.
{"formula": "Ra3ZnGe2O8", "space_group": "P-3m1", "property": "refractive index and optical absorption", "method": {"name": "r²SCAN by independent particles, moved to HSE06's gap, without excitons, local fields, phonons or spin–orbit coupling", "program": "dft", "known_error": "In our tests on 54 crystals with direct gaps over 1.2 eV, it missed the refractive index measured below the gap by 3% on average, while Abbe numbers were about a quarter too high, and absorption near the edge was often only half the measured."}, "notes": ["The remaining notes are on the crystal's structure and ground state.", "Nearly all the compounds of Ra from which the hull is built are copies of like elements' compounds, so a missing competing phase is likelier than usual.", "The gap in r²SCAN is typically 20 to 30% too narrow, by our tests."], "caution": "Some of these results are doubtful; see the notes after them.", "structure": {"cell": {"a": 5.819, "c": 7.576}, "sites": [["Ra", "1a", 0, 0, 0], ["Ra", "2d", "1/3", "2/3", 0.3341], ["Zn", "1b", 0, 0, 0.5], ["Ge", "2d", "1/3", "2/3", 0.7655], ["O", "2d", "1/3", "2/3", -0.0076], ["O", "6i", 0.1697, 0.8303, 0.6764]], "relaxed_in": "r²SCAN", "starting_structure": "a guess, made by putting other elements into a known structure and scaling its cell"}, "values": {"refractive_index_at_long_wavelengths": 1.88, "electronic_permittivity": 3.53, "refractive_index_at_589_nm": 1.91, "refractive_index_at_589_nm_by_polarisation": {"across c": 1.89, "along c": 1.93}, "birefringence_at_long_wavelengths": 0.038, "birefringence_at_589_nm": 0.04, "abbe_number": 44, "onset_of_direct_absorption_at_1_per_μm_eV": 4.92, "onset_above_band_gap_eV": 0.27, "onset_of_direct_absorption_at_10_per_μm_eV": 5.52, "direct_absorption_at_589_nm_per_μm": 0, "efficiency_of_an_ideal_solar_cell_0.5_μm_thick_by_direct_absorption_percent": 0.0}, "ground_state": {"method": "r²SCAN", "program": "dft", "energy_above_hull_meV_per_atom": 53, "magnetic_order": "none"}, "notes_on_the_results": {"notes": ["Every transition is moved up by 1.03 eV, which makes the least direct gap 4.79 eV, as in HSE06. The band gap in HSE06 is 4.65 eV, and without phonons nothing is absorbed between the two.", "The transition across r²SCAN's least direct gap, at Γ, is weak: its Kane energy 2|p|²/m is 0.17 eV, as a mean over polarisations (0.25 across c and 0.00 along c). That is summed over the 2 transitions within about 0.03 eV of the lowest. The first transition at that point whose mean Kane energy is 1 eV or more lies 0.12 eV higher.", "Some polarisation reaches 1 per μm at 4.91 eV, and at 5.16 eV all of them do, a spread of 0.26 eV. By axis, it is first reached at 4.91 eV across c and 5.16 eV along c.", "Up to 12 eV, the mean ε₂, smoothed by 0.1 eV, has peaks of 4.2 at 7.9 eV, 3.4 at 9.7 eV and 4.0 at 11.5 eV.", "Spin–orbit coupling, which is left out, narrows the least direct gap by 0.20 eV, and may move the onsets by as much.", "The onsets share the error of HSE06's gap. In our tests on crystals other than halides to which it gave 4 to 6 eV, HSE06 missed 14 measured band gaps by 0.4 eV on average, nearly always too narrow, and 28 edges of absorption by as much, either way."]}, "run_times": {"this_property": ["HSE06 single point with band energies (14 atoms, 36 k-points, bands at 4 k-points): 34 s on 16 vCPUs (Intel Xeon).", "r²SCAN single point with independent-particle optics, 2 runs (14 atoms, 100 k-points): 25 s (1 k-point for the optics, 41 empty bands) and 17 min (62 empty bands, k·p interpolation between the k-points) on 4 vCPUs (Intel Xeon).", "Together these used 78 vCPU-minutes."]}}